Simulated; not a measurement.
{"formula": "CsEuZnO3", "space_group": "Cmcm", "property": "magnetic ground state among collinear orders", "method": {"name": "r²SCAN", "program": "dft", "known_error": "On compounds whose moments are Eu's in our tests, it told rightly whether a magnet has a net moment or is an antiferromagnet in 40 of 65, gave a net moment to 25 of the 51 antiferromagnets, and gave moments to all 6 that have no magnetic order. Its competing phases and elements may have used any of our builds. Put on one zero, their energies agreed within 0.13 meV per atom in nine of ten, but about one magnetic run in fifty ended in another state."}, "notes": ["The moments are spins alone, and a site's is that within a sphere whose radius is about 0.4 of its atom's shortest bond.", "A label such as O1 counts that element's sites, in the structure's order.", "r²SCAN puts Eu's filled 4f levels too high, which narrows the gap of a compound of divalent Eu or closes it, and its volume can be 5% too small. It also binds trivalent Eu too weakly, by about 0.6 eV for each Eu atom beyond its usual error, in our test against measurement.", "Beside the open 4f shell of trivalent Ce, Eu or Yb, the gap in r²SCAN usually opens at the 4f levels, and was 4 to 8 times too narrow in our tests on five oxides."], "caution": "Some of these results are doubtful; see the notes after them.", "structure": {"cell": {"a": 3.621, "b": 13.175, "c": 9.45}, "sites": [["Cs", "4c", 0, 0.2684, 0.25], ["Eu", "4a", 0, 0, 0], ["Zn", "4c", 0, 0.5429, 0.25], ["O", "4c", 0, 0.9652, 0.25], ["O", "8f", 0, 0.3982, 0.5648]], "relaxed_in": "r²SCAN", "starting_structure": "a calculated one, made by putting other elements into a structure from the Materials Project or the Crystallography Open Database and relaxing it with the learned potential PET-OMat"}, "values": {"magnetic_order": "ferromagnetic", "kind_of_order_is_decided_in_this_method": false, "net_moment_μB_per_formula_unit": 6.0, "magnetisation_T": 0.62, "site_moments_μB": {"Eu": 6.0, "O1": -0.03, "O2": -0.08}, "list_of_orders": [{"order": "parallel spins", "energy_meV_per_magnetic_atom": 0}, {"order": "spins opposed in none of the Eu–Eu pairs at 3.62 Å, none at 4.73 Å and all at 6.83 Å", "energy_meV_per_magnetic_atom": 0.1}, {"order": "spins opposed in none of the Eu–Eu pairs at 3.62 Å, half at 4.73 Å and none at 6.83 Å", "energy_meV_per_magnetic_atom": 0.3}, {"order": "spins opposed in none of the Eu–Eu pairs at 3.62 Å, half at 4.73 Å and all at 6.83 Å", "energy_meV_per_magnetic_atom": 0.4}, {"order": "spins opposed in none of the Eu–Eu pairs at 3.62 Å, all at 4.73 Å and none at 6.83 Å", "energy_meV_per_magnetic_atom": 0.6}]}, "ground_state": {"method": "r²SCAN", "program": "dft", "energy_above_hull_meV_per_atom": 17}, "notes_on_the_results": {"notes": ["By their coarse meshes of k-points, the list's energies can be several meV off.", "The lowest orders that were compared lie within 1 meV per magnetic atom of each other, so in this method the crystal would order only below about 10 K, if at all, unless other pairs of spins couple more strongly.", "Its Eu has a moment of about 6 μB, which marks it as trivalent, or nearly so. The real trivalent ion has no moment in its ground state, since its orbital moment, which is left out here, cancels its spin. r²SCAN also puts its one empty majority-spin 4f level at or just above the Fermi level, which closes any real gap or makes it far too narrow.", "The magnetic order is undecided, since the lowest states are too close to rank with confidence. One of them has opposed spins and no net moment, and the values are for another. The pairs that O bridges at over 140° are Eu–O–Eu at 4.73 Å (158°).", "This is the lowest state found from ten collinear starts. The list's distances and energies, per Eu, are from rougher runs with fewer k-points, on the structure relaxed from parallel spins. With the full k-points, and relaxed only where that promised a gain, the best other state lies 0.1 meV per Eu higher. In the rougher runs, an opposed order at +3.4 meV per Eu has a gap in r²SCAN that is 0.19 eV wider than parallel spins'. The list leaves out further states, from +0.6 up."]}}